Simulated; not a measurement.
{"formula": "BaRhBiAs", "space_group": "P4/nmm", "property": "Bader charges", "method": {"name": "r²SCAN+rVV10, with Bader's analysis of the density", "program": "our DFT code", "known_error": "In our tests on over 100 crystals, our DFT code's and VASP's mean charges of an element differed by 0.01 e in the median, and by about 0.3 e at most, in perchlorates, where our DFT code's match a calculation with all the electrons."}, "notes": ["A Bader charge is not an oxidation state: in a salt it's usually smaller, and in an alloy it also counts how the atoms share the space.", "Our own script averages the atoms' charges, and gives any maximum of the density on a bond between two like atoms of a non-metal or metalloid to those atoms.", "Electrons between the atoms, as in an electride, count as an atom's unless the density has a maximum there.", "The values leave out spin–orbit coupling.", "The remaining notes are on the crystal's structure and ground state.", "The magnetic orders were compared without spin–orbit coupling, which is strong on Rh, and can change which is lowest."], "caution": "The crystal's structure or ground state is in some doubt; see the notes after the results.", "structure": {"origin_choice": 2, "cell": {"a": 4.365, "c": 11.509}, "sites": [["Ba", "2c", 0.25, 0.25, 0.2427], ["Rh", "2a", 0.75, 0.25, 0], ["Bi", "2b", 0.75, 0.25, 0.5], ["As", "2c", 0.25, 0.25, 0.8962]], "relaxed_in": "r²SCAN+rVV10", "starting_structure": "a calculated one from the Alexandria database"}, "values": {"mean_charges_e": {"Ba": 1.27, "Rh": -0.31, "Bi": -0.52, "As": -0.45}, "mean_basin_volumes_Å3": {"Ba": 28.0, "Rh": 19.3, "Bi": 37.5, "As": 24.9}}, "ground_state": {"method": "r²SCAN+rVV10", "program": "our DFT code", "energy_above_hull_meV_per_atom": 87, "magnetic_order": "ferromagnetic", "kind_of_order_is_decided_in_this_method": false}, "notes_on_the_results": {"notes": ["The remaining notes are on the crystal's structure and ground state.", "The magnetic order is undecided, since the lowest states are too close to rank with confidence. DFT often gives a metal weak moments that the real one lacks, so this one's may not be real.", "Spin–orbit coupling takes the ground state's density of states at the Fermi level from 0.62 to 0.76 per eV per atom."]}, "run_times": {"this_property": ["Our DFT code, r²SCAN+rVV10 single point with Bader charges (8 atoms, 512 k-points, spin-polarised): 38 s on 16 vCPUs (AMD EPYC)."]}}